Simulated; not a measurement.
{"film": "amorphous In–Ga–Zn oxide (In:Ga:Zn = 5:1:3)", "defect": "one added H", "method": "Plane-wave PAW DFT in VASP 6.6.1, with the potentials In_d, Ga_d_GW, Zn, O and H, at 450 eV, in a periodic amorphous cell of about 72 metal atoms, made self-consistent at the one k-point (¼, ¼, ¼). Each run begins with a rough one in PBEsol, which in a charged cell gives a BRMIX warning, as it starts from neutral atoms. Every run is a single point at a structure that r²SCAN relaxed in our DFT code, in a cell that a learned potential had quenched. A defect's structure is a minimum from a search about one site. It needn't be the lowest there, nor its charge the stable one. The cell has one defect for about 100 O, and a uniform background cancels any charge. Its O are matched to the perfect film's by the least movement, which also names any vacant site, and a distance from the defect is from the nearest of that site and its H. r²SCAN and LAK are meta-GGAs, and HSE06 is a screened hybrid. A quadrupole coupling, as NMR sees it, is C_Q = eQV_zz/h, where V_zz is the largest principal value in size of the electric field gradient at the nucleus, with the atoms at rest and no spin. η is that tensor's asymmetry, from 0 to 1, and near 1 the sign of C_Q means little. Q is 2.85783 for ²H, −25.58 for ¹⁷O, 772 for ¹¹⁵In, 107 for ⁷¹Ga and 122 for ⁶⁷Zn, in mb (Pyykkö, Mol. Phys. 116, 1328, 2018), the last good to 8%. The cores are frozen, so their polarisation is left out. The atoms described are any H, any hydroxyl's O, the nearest metal to any H on metal and, where electrons are trapped, the nearby metal or pair of metals whose spheres gain most s electrons in r²SCAN. Beside an H, those must also match the metals that hold the electrons in our DFT code. If that leaves no O or no metal, the most changed one is added, which is that within 4 Å whose 1s level the defect moves most, up or down. In, Ga and Zn count as bonded to O within 2.65, 2.35 and 2.5 Å, and to H within 2.45, 2.2 and 2.25, and H to O within 1.3.", "film's_making": "The film is modelled by 6 cubic, periodic and stoichiometric cells of 168 atoms, with no surface and no hydrogen of their own. A learned potential cooled each from a melt, at 10 K/ps from 1,900 to 700 K, at no pressure. 2 more of this film's cells were dropped for beginning to crystallise. r²SCAN relaxed the cells to zero pressure, though a cube keeps a shear stress of about 1 GPa, and aged them: it put a vacancy (neutral, and +2) or a proton at each O, or a hydride beside each metal atom, relaxed, undid that and relaxed again, and kept any form that was over 0.04 eV lower with no O–O or metal–metal bond. A wider search can still find lower ones. A sputtered or ALD film isn't made so, and its structure may differ.", "known_errors": "Against PySCF's r²SCAN with all electrons in 11 small molecules, the gradients at In, Ga and Zn were on average 10 to 12% too small with the usual potentials, and 2 to 4% with semicore ones, which free the next s and p shells. With either they were about 4% too small at O, and 3% too large at H. In four cells of amorphous InGaZnO₄, semicore potentials raised In's by 10%, Ga's by 9% and Zn's by 4%. No value here is corrected for that. In five defects' cells with the usual potentials, a cutoff of 600 eV or four k-points moved an element's in r²SCAN by under 1% on average. No larger cell was tried, and no second code has repeated a film.", "lab_check": "Against seven measured couplings of Zn, Ga and O in crystalline oxides and hydroxides, r²SCAN's median miss was 20%, which misses our bar of 15%, LAK's 20% and HSE06's 18%. r²SCAN's were 20 to 26% too small at three Ga, 43% at the one Zn, and up to 17% too large at three O. With semicore potentials, which we tried afterwards, its median miss was 18%. We found none at In or H, or in a film.", "series": "Quadrupole couplings: added H atoms in amorphous In–Ga–Zn oxide (In:Ga:Zn = 5:1:3)", "cell": {"name": "cell 5, site 82", "atoms_with_no_defect": "In40 Ga8 Zn24 O96", "side_Å": 12.97, "film's_density_g/cm³": 6.31}, "charge": "−1", "hydrogen_is": "a hydroxyl", "atoms_within_4_Å_of_the_defect_or_described_below,_by_their_numbers_in_this_cell,_xyz_in_Å": "H 168: 0.00 0.00 0.00; O 147: 0.53 -0.38 0.71; O 115: 0.50 -1.40 -1.87; In 12: -0.73 -0.36 2.40; In 38: 0.74 -2.48 -0.01; In 6: 0.77 2.35 -0.84; O 126: -0.65 1.33 -2.24; Ga 41: -0.91 -0.44 -2.51; Zn 63: -1.01 2.62 1.02; O 152: -2.50 -0.71 -1.54; O 145: -2.47 -1.16 1.40; In 32: 3.05 0.45 0.43; O 101: 2.77 -1.47 -0.43; O 82: 2.54 1.17 -1.56; O 129: -1.94 1.34 2.20; O 118: 2.37 2.48 0.85; In 27: 2.53 -0.84 -2.42; O 158: -0.74 -3.35 1.44; O 90: 0.50 0.92 3.73; O 94: 3.11 0.23 2.50; O 110: 0.13 -1.78 3.58", "about_this_form": ["A wider search in r²SCAN has since found a lower form at this site and charge.", "In r²SCAN this form's highest filled level lies over the conduction edge or within 0.3 eV of it, so in a larger cell the band may take its electrons.", "Its H is bonded as at charge +1, and metals nearby trap the two further electrons. Except in Ga-rich films with no In, such forms nearly always lie over their site's form at +1 in HSE06, even with the Fermi level at the conduction edge."], "nuclei": [{"nucleus": "²H of atom 168", "is": "a hydroxyl's H", "neighbours_(and_how_many_O_each_metal_has)": "nearest O at 0.969 and 2.39 Å; its O has In at 2.10 Å (5 O), In at 2.23 Å (6 O)", "C_Q_MHz": {"r²SCAN": 0.292, "LAK": 0.292, "HSE06": 0.293}, "η": {"r²SCAN": 0.01, "LAK": 0.01, "HSE06": 0.01}}, {"nucleus": "¹⁷O of atom 147", "is": "a hydroxyl's O", "neighbours_(and_how_many_O_each_metal_has)": "In at 2.10 Å (5 O), In at 2.23 Å (6 O); H at 0.969 Å", "from_the_defect_Å": 0.97, "in_the_perfect_film": "In at 2.03 Å (5 O), In at 2.18 Å (7 O), In at 2.26 Å (6 O)", "moved_from_there_Å": 0.24, "in_the_perfect_film_in_r²SCAN": {"C_Q_MHz": 4.07, "η": 0.51}, "C_Q_MHz": {"r²SCAN": -6.27, "LAK": -6.61, "HSE06": -6.17}, "η": {"r²SCAN": 0.1, "LAK": 0.07, "HSE06": 0.13}}, {"nucleus": "¹¹⁵In of atom 6", "is": "a metal with a share of the trapped electrons", "neighbours": "O at 2.10, 2.24, 2.25 and 2.33 Å; nearest metal Zn at 2.58 Å", "from_the_defect_Å": 2.61, "in_the_perfect_film": "O at 2.09, 2.12, 2.14, 2.20 and 2.21 Å; nearest metal Zn at 3.18 Å", "moved_from_there_Å": 0.4, "s_electrons_gained_in_r²SCAN": 0.16, "in_the_perfect_film_in_r²SCAN": {"C_Q_MHz": 232, "η": 0.61}, "C_Q_MHz": {"r²SCAN": 217, "LAK": 222, "HSE06": 232}, "η": {"r²SCAN": 0.67, "LAK": 0.64, "HSE06": 0.71}}, {"nucleus": "⁶⁷Zn of atom 63", "is": "a metal with a share of the trapped electrons", "neighbours": "O at 1.98, 2.00 and 2.04 Å; nearest metal In at 2.58 Å", "from_the_defect_Å": 2.99, "in_the_perfect_film": "O at 1.93, 1.94, 2.01 and 2.02 Å; nearest metal Zn at 2.82 Å", "moved_from_there_Å": 0.27, "s_electrons_gained_in_r²SCAN": 0.08, "in_the_perfect_film_in_r²SCAN": {"C_Q_MHz": -22.3, "η": 0.96}, "C_Q_MHz": {"r²SCAN": 11.0, "LAK": 11.5, "HSE06": -11.8}, "η": {"r²SCAN": 0.87, "LAK": 1.0, "HSE06": 0.98}}], "other_atoms_within_4_Å": {"columns": "the atom (and its neighbours), its distance from the defect in Å, C_Q in MHz in the perfect film in r²SCAN, the same here in r²SCAN, LAK and HSE06, and η here in r²SCAN", "rows": ["O 115 (In2Ga) 2.39 5.27 5.46 5.16 5.66 0.36", "In 12 (5 O) 2.53 245 -249 -250 -264 0.52", "In 38 (6 O, was 7 O) 2.59 132 164 162 174 0.71", "O 126 (In2Ga) 2.68 4.33 4.80 4.46 5.11 0.43", "Ga 41 (4 O) 2.71 -13.2 12.1 12.1 12.5 0.73", "O 152 (InGa2) 3.03 5.31 5.02 4.71 5.21 0.28", "O 145 (In2Zn, was In3Zn) 3.06 1.84 2.47 -2.26 2.63 0.97", "In 32 (5 O, was 6 O) 3.12 -225 -196 -194 -208 0.91", "O 101 (In4) 3.17 -2.30 -2.92 -2.76 -3.06 0.27", "O 82 (In4) 3.20 2.27 1.61 1.50 1.68 0.49", "O 129 (In3Zn) 3.22 2.26 1.85 1.81 1.97 0.47", "O 118 (In4) 3.54 3.78 3.16 2.98 3.39 0.85", "In 27 (6 O) 3.60 -231 -267 -265 -279 0.47", "O 158 (In2GaZn) 3.73 2.28 2.49 2.36 2.63 0.53", "O 90 (In3Zn) 3.87 1.61 2.13 -2.00 2.28 0.99", "O 94 (In2Zn) 3.99 3.39 3.02 2.76 3.29 0.54", "O 110 (InGaZn2) 4.00 -3.09 -2.71 -2.53 -2.88 0.62"]}, "run_times": ["r²SCAN ground state, with core levels and field gradients, in VASP, 2 runs (168 to 169 atoms): 478 to 848 s each on 16 vCPUs (Intel Xeon).", "LAK ground state, with core levels and field gradients, in VASP (169 atoms): 842 s on 16 vCPUs (AMD EPYC).", "HSE06 ground state, with core levels and field gradients, in VASP (169 atoms): 2,957 s on 16 vCPUs (AMD EPYC)."]}